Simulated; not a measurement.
{"formula": "Sn", "space_group": "Fd-3m", "property": "relaxed structure and ground state", "method": {"name": "r²SCAN+D4", "program": "dft", "in_general": "The crystal is relaxed with density functional theory in a plane-wave PAW code, using r²SCAN+D4, with spin. That is r²SCAN, a meta-GGA functional, with the D4 correction for dispersion forces. DFT starts from a learned potential's guess (PET-MAD or PET-OMat) where that lies near the starting structure, and from the starting structure too where the guess goes far. A few collinear magnetic orders are tried wherever a moment survives, and the relaxation keeps the starting symmetry unless such an order lowers it. All this is at 0 K, for perfectly ordered crystals, without zero-point energy, spin–orbit coupling or a Hubbard U. D4 adds an attraction between pairs of atoms, whose strength goes by their elements, their numbers of neighbours and their estimated charges, and a term for triples. For many elements the pairs' strength can change abruptly with the number of neighbours, which put steps of up to 40 meV per atom in the energies of their measured crystals as we scaled the cells. Such steps turned up with Be, Na, Mg, K, Ca, Cr, Mn, Fe, Co, Ni, Rb, Sr, Tc, Ru, Pd, In, Sn, Cs, Ba, Eu, Re, Os, Tl and Pb, though seldom with some of them. Smaller ones, of up to about 7 meV per atom, also turned up with some of the other elements, most often Mo and W."}, "notes": ["Formation energy: 0.000 eV per atom, from grey Sn (space group Fd-3m).", "Grey tin, the reference for Sn, really lies about 0.02 eV per atom below white tin, the metal (Mehl et al., arXiv:2010.07168), and r²SCAN makes that 0.13. So a metal's formation energy can be about 0.1 eV too high for each Sn atom, as our fit to measured intermetallics also finds, with a wide scatter. That changes its energy above competing phases only as far as elemental Sn is one of those competing phases.", "The dispersion term of r²SCAN+D4 can change abruptly with an atom's number of neighbours. As we scaled measured crystals' cells, this put steps of up to 7 meV per atom in the energies of some with Sn. We didn't check this crystal or its elements' references for such a step. One could make its cell and energy wrong."], "structure": {"origin_choice": 2, "cell": {"a": 6.543}, "sites": [["Sn", "8a", 0.125, 0.125, 0.125]], "relaxed_in": "r²SCAN+D4", "starting_structure": "a measured one from the Crystallography Open Database", "before_relaxation": {"space_group": "Fd-3m", "origin_choice": 2, "cell": {"a": 6.491}, "sites": [["Sn", "8a", 0.125, 0.125, 0.125]]}}, "values": {"volume_Å3_per_atom": 35.02, "density_g_per_cm3": 5.63, "formation_energy_eV_per_atom": 0.0, "band_gap_eV": 0.0, "magnetic_order": "none"}, "measured": ["Measured at an unlisted temperature: a = 6.491 Å (Wyckoff, Crystal Structures, volume 1, 1963; COD 9008568). The relaxed volume is 2.4% larger."], "notes_on_the_results": {"notes": ["Relaxed Sn: space group Fd-3m, 2 atoms in the primitive cell, 35.02 Å³ per atom, 5.63 g/cm³", "Neighbours: Sn has 4 Sn at 2.83 Å [tetrahedron].", "Magnetism: no moments survive from a start with parallel spins.", "Band gap (r²SCAN+D4): none, or under 0.05 eV, as the valence and conduction bands touch or nearly do. The density of states at the Fermi level, averaged over about 0.1 eV, is under 0.02 per eV per atom."]}, "run_times": {"this_calculation": ["r²SCAN+D4 single point (2 atoms, 5×5×5 k-mesh, spin-polarised): 4 s on 4 vCPUs (Intel Xeon).", "r²SCAN+D4 relaxation, 2 runs (2 atoms): 7 s (15×15×15 k-mesh, 2 steps) and 14 s (11×11×11 k-mesh, 5 steps) on 4 vCPUs (Intel Xeon).", "r²SCAN+D4 single point with band energies, 4 runs (2 atoms, 9×9×9 k-mesh): from 2 s (bands at 11 k-points) to 7 s (bands at 332 k-points) on 4 vCPUs (Intel Xeon), summing to 16 s.", "Together these used 2.7 vCPU-minutes."]}}